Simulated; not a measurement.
{"formula": "ZnBe3Se4", "space_group": "P-43m", "property": "point defect", "of": {"defect": "interstitial Se"}, "method": {"name": "HSE06 supercell at one k-point, with the atoms held where r²SCAN left them after a search in PBEsol, and corrected for its size", "program": "VASP 6.6.1, with our DFT code for the band gap and the permittivities, and pydefect 0.10.1 for the correction", "known_error": "This sort of defect wasn't checked systematically, but donors' levels deeper than 0.1 eV were 0.3 eV from measured ones on average, and anion vacancies' 0.5 eV."}, "notes": ["VASP then ran HSE06 on six of the defect's structures and on the perfect cell, with the atoms held. Those are the states that were stable in r²SCAN or might become so, and the hybrid hasn't tested any other charge. The valence-band top is the perfect cell's highest level, moved by r²SCAN's step from its k-point to the true top, and the gap of 3.6 eV is HSE06's by our DFT code.", "Only its likeliest places were calculated, so a lower one may have been missed. Only the nearest neighbours are listed, so longer bonds may be left out.", "The remaining notes are on the crystal's structure and ground state.", "The gap in r²SCAN is typically 20 to 30% too narrow, by our tests."], "caution": "Some of these results are doubtful; see the notes after them.", "structure": {"cell": {"a": 5.293}, "sites": [["Zn", "1a", 0, 0, 0], ["Be", "3c", 0, 0.5, 0.5], ["Se", "4e", 0.2618, 0.2618, 0.2618]], "relaxed_in": "r²SCAN", "starting_structure": "a calculated one, made by putting other elements into a structure from the Materials Project or the Crystallography Open Database and relaxing it with the learned potential PET-OMat"}, "values": {"host_band_gap_eV": 3.56, "stable_charges": [2, 0, -2], "transition_levels": [{"charges": "+2/0", "above_valence_band_eV": 0.5, "below_conduction_band_eV": 3.06}, {"charges": "0/-2", "above_valence_band_eV": 3.12, "below_conduction_band_eV": 0.44}]}, "ground_state": {"method": "r²SCAN", "program": "our DFT code", "energy_above_hull_meV_per_atom": 25, "magnetic_order": "none"}, "notes_on_the_results": {"notes": ["Charges from +2 to −2 were calculated, in a supercell of 64 atoms whose images lie 10.6 Å apart. There, at one mean-value k-point, away from Γ, VASP relaxed 16 defect structures with PBEsol, and then, with r²SCAN, the best at each charge that the defect held. A relaxation stops, often at its first step in the second functional, once it is predicted to gain under 4 meV more in the first or 8 meV in the second, and that gain is counted. One that runs out of steps may have up to 50 meV left. The size correction (after Kumagai and Oba) uses a static permittivity of 8.1.", "As the Fermi level rises through the gap, the defect's charge goes from +2 to 0, then −2. (+2/0) lies 0.50 eV above the valence-band top and 3.06 eV below the conduction-band bottom. It takes more than one electron at once (negative U), and there the charge +1 lies 0.14 eV higher. (0/−2) lies 3.12 eV above the valence-band top and 0.44 eV below the conduction-band bottom. It takes more than one electron at once (negative U), and there the charge −1 lies 0.28 eV higher.", "Counting from the valence-band top, the study from r²SCAN's energies, in the same gap, has (+2/0) at 0.53 eV; (0/−2) at 3.10 eV.", "At a charge of −2, it has 2 Be at 2.11 Å and 1 Zn at 2.34 Å, and 2 Se atoms have moved 0.7 to 0.8 Å away from it. At a charge of 0, it has 2 Be at 2.10 to 2.34 Å, 1 Se at 2.31 Å and 1 Zn at 2.62 Å, and one Se atom has moved 1.2 Å away from it. At a charge of +2, it has 1 Be at 2.10 Å and 2 Se at 2.36 Å, and one Be atom has moved 1.1 Å away from it.", "HSE06 often makes so wide a gap too narrow, by a few tenths of an eV or, in the widest, by over 2 eV, so levels may lie further from one edge or both than is given, and one just inside the true gap may be missed."]}, "run_times": {"this_property": ["Our DFT code, r²SCAN single point (8 atoms, 54 k-points): 6 s on 4 vCPUs (AMD EPYC).", "Our DFT code, HSE06 single point (8 atoms, 32 k-points): 10 s on 16 vCPUs (AMD EPYC).", "Our DFT code, r²SCAN single point with band energies (8 atoms, 128 k-points, bands at 4 k-points): 9 s on 4 vCPUs (AMD EPYC).", "Our DFT code, r²SCAN DFPT Γ-point phonons, permittivity and Born charges with their ground state (8 atoms, 54 k-points, further k-points of its own for the field's response): 44 s on 4 vCPUs (AMD EPYC).", "pydefect, finite-size charge corrections, 27 runs: 2 to 5 s each on 4 vCPUs, summing to 83 s.", "Its runs, timed or not, include those on the perfect crystal, and the semilocal search for the defect's structures."]}}